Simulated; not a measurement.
{"formula": "Zn3O(SO4)2", "space_group": "P2_1/m", "property": "infrared spectrum", "method": {"name": "r²SCAN, from the harmonic vibrations at Γ and the Born charges", "program": "dft", "known_error": "In our tests of r²SCAN on 200 measured infrared and Raman lines of 41 crystals, half of the frequencies were within 1.6% and nine in ten within 7%, soft ones worst, but no intensity was compared with a measurement."}, "notes": ["By symmetry, the optical modes are 24Ag + 15Bg, seen in Raman spectra alone; and 17Au + 25Bu, seen in infrared spectra alone.", "Only a few kinds of bond are examined in naming a mode's motion, so it may also stretch others.", "The lines are at their harmonic, transverse frequencies, and a negative one is imaginary. Stability away from Γ wasn't calculated. Intensities are areas, averaged over directions and for a mole of the formula as it's written. A relative one has the largest as 100, and is null where symmetry forbids the line. Brackets give the direction of the field that is absorbed. Only the main shares of the kinetic energy are given.", "The remaining notes are on the crystal's structure and ground state.", "The gap in r²SCAN is typically 20 to 30% too narrow, by our tests."], "caution": "Some of these results are doubtful; see the notes after them.", "structure": {"cell": {"a": 7.397, "b": 6.651, "c": 7.934, "beta": 117.83}, "sites": [["Zn", "2a", 0, 0, 0], ["Zn", "2e", 0.1662, 0.25, 0.7778], ["Zn", "2e", 0.3743, 0.25, 0.2572], ["S", "2e", 0.5556, 0.25, 0.7143], ["S", "2e", 0.8489, 0.25, 0.3], ["O", "2e", 0.1301, 0.25, 0.008], ["O", "2e", 0.3983, 0.25, 0.5135], ["O", "2e", 0.4529, 0.25, 0.8351], ["O", "2e", 0.6333, 0.25, 0.2556], ["O", "2e", 0.9775, 0.25, 0.506], ["O", "4f", 0.1085, 0.5698, 0.7869], ["O", "4f", 0.3108, 0.5703, 0.2422]], "relaxed_in": "r²SCAN", "starting_structure": "a measured one from the Crystallography Open Database"}, "values": {"infrared_active_lines": 42, "strongest_line_cm-1": 1198, "its_intensity_km_per_mol": 1351, "total_intensity_km_per_mol": 8903, "highest_polar_longitudinal_frequency_cm-1": 1301, "lines": [{"frequency_cm-1": -21, "symmetry": "Bg", "relative_intensity": null, "raman_active": true, "kinetic_energy": "O 99%", "motion": "turns SO₄ groups"}, {"frequency_cm-1": 24, "symmetry": "Ag", "relative_intensity": null, "raman_active": true, "kinetic_energy": "O 87%", "motion": "turns SO₄ groups"}, {"frequency_cm-1": 35, "symmetry": "Bu (⊥ b)", "relative_intensity": 0, "raman_active": false, "kinetic_energy": "O 96%", "motion": "turns SO₄ groups"}, {"frequency_cm-1": 41, "symmetry": "Au (∥ b)", "relative_intensity": 0, "raman_active": false, "kinetic_energy": "Zn 90%"}, {"frequency_cm-1": 49, "symmetry": "Au (∥ b)", "relative_intensity": 0, "raman_active": false, "kinetic_energy": "Zn 92%"}, {"frequency_cm-1": 73, "symmetry": "Bg", "relative_intensity": null, "raman_active": true, "kinetic_energy": "O 85%", "motion": "turns SO₄ groups"}, {"frequency_cm-1": 79, "symmetry": "Au (∥ b)", "relative_intensity": 0, "raman_active": false, "kinetic_energy": "O 86%", "motion": "turns SO₄ groups"}, {"frequency_cm-1": 92, "symmetry": "Ag", "relative_intensity": null, "raman_active": true, "kinetic_energy": "Zn 45%, O 41%"}, {"frequency_cm-1": 93, "symmetry": "Bg", "relative_intensity": null, "raman_active": true, "kinetic_energy": "Zn 84%"}, {"frequency_cm-1": 97, "symmetry": "Bu (⊥ b)", "relative_intensity": 0, "raman_active": false, "kinetic_energy": "Zn 56%, O 31%"}, {"frequency_cm-1": 98, "symmetry": "Bg", "relative_intensity": null, "raman_active": true, "kinetic_energy": "Zn 70%, O 24%"}, {"frequency_cm-1": 104, "symmetry": "Au (∥ b)", "relative_intensity": 6, "raman_active": false, "kinetic_energy": "O 80%, Zn 15%", "motion": "turns SO₄ groups"}, {"frequency_cm-1": 112, "symmetry": "Ag", "relative_intensity": null, "raman_active": true, "kinetic_energy": "Zn 46%, O 37%, S 18%"}, {"frequency_cm-1": 117, "symmetry": "Bu (⊥ b)", "relative_intensity": 4, "raman_active": false, "kinetic_energy": "Zn 78%, O 19%"}, {"frequency_cm-1": 118, "symmetry": "Au (∥ b)", "relative_intensity": 3, "raman_active": false, "kinetic_energy": "Zn 45%, O 40%"}, {"frequency_cm-1": 118, "symmetry": "Bg", "relative_intensity": null, "raman_active": true, "kinetic_energy": "O 76%, Zn 15%"}, {"frequency_cm-1": 129, "symmetry": "Ag", "relative_intensity": null, "raman_active": true, "kinetic_energy": "Zn 54%, O 37%"}, {"frequency_cm-1": 129, "symmetry": "Bg", "relative_intensity": null, "raman_active": true, "kinetic_energy": "O 85%"}, {"frequency_cm-1": 133, "symmetry": "Au (∥ b)", "relative_intensity": 20, "raman_active": false, "kinetic_energy": "Zn 61%, O 36%"}, {"frequency_cm-1": 142, "symmetry": "Bu (⊥ b)", "relative_intensity": 7, "raman_active": false, "kinetic_energy": "Zn 69%, O 23%", "motion": "stretches Zn–O"}, {"frequency_cm-1": 157, "symmetry": "Au (∥ b)", "relative_intensity": 7, "raman_active": false, "kinetic_energy": "O 60%, Zn 35%"}, {"frequency_cm-1": 158, "symmetry": "Bu (⊥ b)", "relative_intensity": 7, "raman_active": false, "kinetic_energy": "Zn 68%, O 25%"}, {"frequency_cm-1": 162, "symmetry": "Ag", "relative_intensity": null, "raman_active": true, "kinetic_energy": "O 71%, S 20%", "motion": "shifts SO₄ groups"}, {"frequency_cm-1": 176, "symmetry": "Bu (⊥ b)", "relative_intensity": 6, "raman_active": false, "kinetic_energy": "O 47%, Zn 40%"}, {"frequency_cm-1": 197, "symmetry": "Au (∥ b)", "relative_intensity": 0, "raman_active": false, "kinetic_energy": "Zn 71%, O 27%"}, {"frequency_cm-1": 199, "symmetry": "Ag", "relative_intensity": null, "raman_active": true, "kinetic_energy": "O 41%, Zn 38%, S 21%", "motion": "shifts SO₄ groups"}, {"frequency_cm-1": 211, "symmetry": "Ag", "relative_intensity": null, "raman_active": true, "kinetic_energy": "Zn 52%, O 36%"}, {"frequency_cm-1": 219, "symmetry": "Bu (⊥ b)", "relative_intensity": 9, "raman_active": false, "kinetic_energy": "Zn 48%, O 38%"}, {"frequency_cm-1": 224, "symmetry": "Bg", "relative_intensity": null, "raman_active": true, "kinetic_energy": "O 81%", "motion": "stretches Zn–O"}, {"frequency_cm-1": 231, "symmetry": "Au (∥ b)", "relative_intensity": 0, "raman_active": false, "kinetic_energy": "O 90%", "motion": "turns SO₄ groups"}, {"frequency_cm-1": 234, "symmetry": "Bg", "relative_intensity": null, "raman_active": true, "kinetic_energy": "O 79%", "motion": "stretches Zn–O"}, {"frequency_cm-1": 237, "symmetry": "Bu (⊥ b)", "relative_intensity": 7, "raman_active": false, "kinetic_energy": "Zn 52%, O 37%"}, {"frequency_cm-1": 239, "symmetry": "Ag", "relative_intensity": null, "raman_active": true, "kinetic_energy": "O 46%, Zn 42%"}, {"frequency_cm-1": 242, "symmetry": "Bu (⊥ b)", "relative_intensity": 9, "raman_active": false, "kinetic_energy": "O 50%, Zn 37%"}, {"frequency_cm-1": 245, "symmetry": "Au (∥ b)", "relative_intensity": 5, "raman_active": false, "kinetic_energy": "O 89%", "motion": "turns SO₄ groups"}, {"frequency_cm-1": 249, "symmetry": "Ag", "relative_intensity": null, "raman_active": true, "kinetic_energy": "Zn 55%, O 36%"}, {"frequency_cm-1": 287, "symmetry": "Bu (⊥ b)", "relative_intensity": 3, "raman_active": false, "kinetic_energy": "O 52%, Zn 42%"}, {"frequency_cm-1": 306, "symmetry": "Ag", "relative_intensity": null, "raman_active": true, "kinetic_energy": "O 63%, Zn 30%"}, {"frequency_cm-1": 327, "symmetry": "Bu (⊥ b)", "relative_intensity": 3, "raman_active": false, "kinetic_energy": "Zn 72%, O 26%"}, {"frequency_cm-1": 392, "symmetry": "Au (∥ b)", "relative_intensity": 0, "raman_active": false, "kinetic_energy": "O 100%", "motion": "bends SO₄ groups"}, {"frequency_cm-1": 402, "symmetry": "Au (∥ b)", "relative_intensity": 0, "raman_active": false, "kinetic_energy": "O 100%", "motion": "bends SO₄ groups"}, {"frequency_cm-1": 403, "symmetry": "Bg", "relative_intensity": null, "raman_active": true, "kinetic_energy": "O 99%", "motion": "bends SO₄ groups"}, {"frequency_cm-1": 423, "symmetry": "Bg", "relative_intensity": null, "raman_active": true, "kinetic_energy": "O 99%", "motion": "bends SO₄ groups"}, {"frequency_cm-1": 436, "symmetry": "Ag", "relative_intensity": null, "raman_active": true, "kinetic_energy": "O 97%", "motion": "bends SO₄ groups"}, {"frequency_cm-1": 449, "symmetry": "Bu (⊥ b)", "relative_intensity": 0, "raman_active": false, "kinetic_energy": "O 97%", "motion": "bends SO₄ groups"}, {"frequency_cm-1": 470, "symmetry": "Ag", "relative_intensity": null, "raman_active": true, "kinetic_energy": "O 93%", "motion": "stretches Zn–O"}, {"frequency_cm-1": 494, "symmetry": "Bu (⊥ b)", "relative_intensity": 1, "raman_active": false, "kinetic_energy": "O 98%", "motion": "bends SO₄ groups"}, {"frequency_cm-1": 503, "symmetry": "Ag", "relative_intensity": null, "raman_active": true, "kinetic_energy": "O 94%", "motion": "stretches Zn–O"}, {"frequency_cm-1": 511, "symmetry": "Bu (⊥ b)", "relative_intensity": 21, "raman_active": false, "kinetic_energy": "O 77%, Zn 22%", "motion": "stretches Zn–O"}, {"frequency_cm-1": 518, "symmetry": "Ag", "relative_intensity": null, "raman_active": true, "kinetic_energy": "O 96%", "motion": "stretches Zn–O"}, {"frequency_cm-1": 524, "symmetry": "Bu (⊥ b)", "relative_intensity": 31, "raman_active": false, "kinetic_energy": "O 92%", "motion": "stretches Zn–O"}, {"frequency_cm-1": 567, "symmetry": "Bg", "relative_intensity": null, "raman_active": true, "kinetic_energy": "O 98%", "motion": "stretches Zn–O"}, {"frequency_cm-1": 580, "symmetry": "Au (∥ b)", "relative_intensity": 3, "raman_active": false, "kinetic_energy": "O 74%, S 25%", "motion": "bends SO₄ groups"}, {"frequency_cm-1": 587, "symmetry": "Bg", "relative_intensity": null, "raman_active": true, "kinetic_energy": "O 74%, S 25%", "motion": "bends SO₄ groups"}, {"frequency_cm-1": 588, "symmetry": "Au (∥ b)", "relative_intensity": 0, "raman_active": false, "kinetic_energy": "O 73%, S 26%", "motion": "bends SO₄ groups"}, {"frequency_cm-1": 603, "symmetry": "Bu (⊥ b)", "relative_intensity": 6, "raman_active": false, "kinetic_energy": "O 69%, S 29%", "motion": "bends SO₄ groups"}, {"frequency_cm-1": 604, "symmetry": "Ag", "relative_intensity": null, "raman_active": true, "kinetic_energy": "O 69%, S 30%", "motion": "bends SO₄ groups"}, {"frequency_cm-1": 610, "symmetry": "Bg", "relative_intensity": null, "raman_active": true, "kinetic_energy": "O 77%, S 23%", "motion": "bends SO₄ groups"}, {"frequency_cm-1": 612, "symmetry": "Bu (⊥ b)", "relative_intensity": 4, "raman_active": false, "kinetic_energy": "O 68%, S 30%", "motion": "bends SO₄ groups"}, {"frequency_cm-1": 621, "symmetry": "Ag", "relative_intensity": null, "raman_active": true, "kinetic_energy": "O 71%, S 26%", "motion": "bends SO₄ groups"}, {"frequency_cm-1": 631, "symmetry": "Ag", "relative_intensity": null, "raman_active": true, "kinetic_energy": "O 75%, S 24%", "motion": "bends SO₄ groups"}, {"frequency_cm-1": 634, "symmetry": "Bu (⊥ b)", "relative_intensity": 3, "raman_active": false, "kinetic_energy": "O 74%, S 25%", "motion": "bends SO₄ groups"}, {"frequency_cm-1": 650, "symmetry": "Au (∥ b)", "relative_intensity": 30, "raman_active": false, "kinetic_energy": "O 82%", "motion": "stretches Zn–O"}, {"frequency_cm-1": 655, "symmetry": "Ag", "relative_intensity": null, "raman_active": true, "kinetic_energy": "O 78%, S 21%", "motion": "bends SO₄ groups"}, {"frequency_cm-1": 659, "symmetry": "Bu (⊥ b)", "relative_intensity": 6, "raman_active": false, "kinetic_energy": "O 76%, S 23%", "motion": "bends SO₄ groups"}, {"frequency_cm-1": 1008, "symmetry": "Bu (⊥ b)", "relative_intensity": 2, "raman_active": false, "kinetic_energy": "O 98%", "motion": "stretches S–O symmetrically"}, {"frequency_cm-1": 1011, "symmetry": "Ag", "relative_intensity": null, "raman_active": true, "kinetic_energy": "O 94%", "motion": "stretches S–O"}, {"frequency_cm-1": 1022, "symmetry": "Bu (⊥ b)", "relative_intensity": 7, "raman_active": false, "kinetic_energy": "O 91%", "motion": "stretches S–O"}, {"frequency_cm-1": 1027, "symmetry": "Ag", "relative_intensity": null, "raman_active": true, "kinetic_energy": "O 91%", "motion": "stretches S–O"}, {"frequency_cm-1": 1046, "symmetry": "Bg", "relative_intensity": null, "raman_active": true, "kinetic_energy": "O 56%, S 44%", "motion": "stretches S–O antisymmetrically"}, {"frequency_cm-1": 1054, "symmetry": "Au (∥ b)", "relative_intensity": 93, "raman_active": false, "kinetic_energy": "O 56%, S 44%", "motion": "stretches S–O antisymmetrically"}, {"frequency_cm-1": 1072, "symmetry": "Au (∥ b)", "relative_intensity": 64, "raman_active": false, "kinetic_energy": "O 56%, S 44%", "motion": "stretches S–O antisymmetrically"}, {"frequency_cm-1": 1097, "symmetry": "Bg", "relative_intensity": null, "raman_active": true, "kinetic_energy": "O 56%, S 43%", "motion": "stretches S–O antisymmetrically"}, {"frequency_cm-1": 1118, "symmetry": "Ag", "relative_intensity": null, "raman_active": true, "kinetic_energy": "O 61%, S 39%", "motion": "stretches S–O antisymmetrically"}, {"frequency_cm-1": 1126, "symmetry": "Bu (⊥ b)", "relative_intensity": 40, "raman_active": false, "kinetic_energy": "O 59%, S 41%", "motion": "stretches S–O antisymmetrically"}, {"frequency_cm-1": 1155, "symmetry": "Ag", "relative_intensity": null, "raman_active": true, "kinetic_energy": "O 62%, S 38%", "motion": "stretches S–O antisymmetrically"}, {"frequency_cm-1": 1164, "symmetry": "Bu (⊥ b)", "relative_intensity": 57, "raman_active": false, "kinetic_energy": "O 61%, S 39%", "motion": "stretches S–O antisymmetrically"}, {"frequency_cm-1": 1173, "symmetry": "Ag", "relative_intensity": null, "raman_active": true, "kinetic_energy": "O 63%, S 37%", "motion": "stretches S–O antisymmetrically"}, {"frequency_cm-1": 1198, "symmetry": "Bu (⊥ b)", "relative_intensity": 100, "raman_active": false, "kinetic_energy": "O 63%, S 37%", "motion": "stretches S–O antisymmetrically"}, {"frequency_cm-1": 1214, "symmetry": "Ag", "relative_intensity": null, "raman_active": true, "kinetic_energy": "O 61%, S 39%", "motion": "stretches S–O antisymmetrically"}, {"frequency_cm-1": 1224, "symmetry": "Bu (⊥ b)", "relative_intensity": 91, "raman_active": false, "kinetic_energy": "O 63%, S 37%", "motion": "stretches S–O antisymmetrically"}]}, "ground_state": {"method": "r²SCAN", "program": "dft", "energy_above_hull_meV_per_atom": 6, "magnetic_order": "none"}, "notes_on_the_results": {"notes": ["The second strongest line, at 1054 cm⁻¹, is 93% as strong as the strongest, so a small error could make them change places.", "The Born charges, as means over directions and each element's atoms, are 2.36 for Zn, 3.80 for S and −1.63 for O. A line's dipole needn't follow from the mean Born charges, since their principal values run from −2.94 to −0.87 for O.", "The lowest vibration at Γ, at 21i cm⁻¹, is too near zero to tell whether the crystal would distort."]}, "run_times": {"this_property": ["r²SCAN DFPT Γ-point phonons, permittivity and Born charges with their ground state (28 atoms, 36 k-points, further k-points of its own for the field's response): 91 s on 16 vCPUs (AMD EPYC)."]}}